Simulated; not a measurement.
{"material": "amorphous Si₉₃Al₇ oxynitride with 91% N", "nominal_atomic_percent": {"Al": 2.98, "N": 52.29, "O": 5.17, "Si": 39.57}, "how_its_cells_were_made": "The learned potential PET-MAD-S 1.6 cooled 6 melts of about 101 atoms (starting temperature 3700 to 4200 K) at 82 to 93 K/ps, with its pressure corrected to DFT's, to 45% of their starting temperature, and then to 300 K in a few ps. VASP, in r²SCAN+rVV10 without spin, then relaxed each glass's atoms and volume at 0 K. Springs kept the hot anions from pairing. So fast a quench leaves more disorder than a real glass has, and the composition may really crystallise or unmix.", "cell": "Number 3 of 6. One cell's values scatter about the glass's.", "atoms_in_the_cell": {"Al": 3, "N": 53, "O": 5, "Si": 40}, "structure": {"method": "A learned potential's quench, last relaxed in r²SCAN+rVV10 by our DFT code.", "cubic_cell_side_angstrom": 10.396, "positions_angstrom": {"Al": [[4.77, 4.81, 8.2], [3.48, 0.61, 1.6], [0.34, 4.54, 10.39]], "N": [[6.52, 1.73, 2.93], [8.31, 4.06, 3.59], [1.02, 3.37, 8.98], [5.65, 6.48, 8.05], [10.03, 9.01, 7.78], [6.71, 3.82, 1.19], [0.65, 6.3, 7.72], [3.31, 4.29, 2.04], [9.81, 0.55, 2.35], [1.93, 1.73, 1.53], [4.23, 6.61, 0.35], [7.42, 9.73, 1.53], [8.33, 0.42, 6.31], [8.35, 4.45, 9.49], [4.41, 4.05, 9.93], [5.23, 1.09, 0.4], [1.88, 5.52, 10.33], [8.33, 6.64, 7.96], [4.16, 0.23, 3.51], [8.84, 2.05, 8.47], [8.34, 7.58, 2.26], [0.13, 8.48, 1.73], [9.59, 7.03, 9.99], [2.31, 10.32, 8.79], [7.43, 8.5, 6.47], [3.01, 5.15, 7.84], [2.44, 10.22, 6.32], [4.81, 8.92, 9.51], [6.35, 9.84, 4.41], [8.48, 3.4, 6.43], [0.77, 3.78, 3.33], [10.25, 0.79, 10.06], [7.7, 1.74, 0.36], [9.83, 3.08, 1.14], [5.59, 4.02, 3.87], [3.99, 5.62, 4.64], [9.93, 5.45, 1.52], [6.22, 3.01, 8.46], [1.53, 9.8, 3.69], [9.15, 9.48, 4.15], [0.44, 1.22, 7.33], [1.24, 4.01, 6.18], [7.48, 10.05, 8.97], [6.85, 7.13, 0.03], [2.62, 7.3, 2.73], [6.97, 5.75, 5.62], [3.84, 8.41, 4.8], [3.34, 2.4, 7.39], [0.08, 1.69, 4.91], [5.37, 8.07, 2.36], [5.0, 0.65, 7.82], [2.94, 9.2, 1.06], [2.89, 2.84, 4.09]], "O": [[2.41, 7.76, 8.96], [5.53, 1.82, 5.58], [9.67, 5.66, 5.35], [1.6, 6.73, 5.21], [5.14, 4.06, 6.56]], "Si": [[1.64, 8.69, 2.34], [2.99, 6.96, 4.41], [6.73, 0.88, 1.46], [10.38, 0.29, 3.92], [3.42, 5.05, 0.48], [3.91, 4.19, 3.64], [5.71, 10.34, 9.17], [3.05, 9.05, 9.65], [2.14, 3.11, 2.51], [1.26, 3.01, 4.8], [7.83, 9.59, 5.18], [5.12, 2.34, 7.11], [0.17, 1.96, 8.8], [2.88, 9.87, 4.72], [5.65, 2.97, 10.25], [5.49, 5.01, 5.25], [5.38, 7.26, 9.57], [6.93, 8.05, 1.51], [6.81, 3.45, 2.89], [7.0, 6.89, 6.97], [3.3, 0.69, 7.58], [9.86, 7.36, 8.32], [8.36, 4.7, 5.24], [1.06, 10.06, 7.51], [8.31, 9.57, 7.5], [9.68, 7.07, 1.32], [5.64, 1.0, 4.21], [2.04, 6.18, 8.75], [7.9, 3.39, 8.09], [2.16, 3.66, 7.65], [9.42, 1.75, 6.38], [8.1, 6.23, 9.6], [0.73, 5.67, 6.11], [9.74, 4.19, 2.58], [8.22, 3.37, 0.48], [8.55, 0.82, 9.65], [9.01, 9.29, 2.39], [3.88, 7.68, 1.61], [5.07, 9.0, 3.77], [0.21, 1.44, 1.2]]}}, "density": {"method": "The volume that VASP's r²SCAN+rVV10 gave after the learned potential's quench.", "known_error": "It was 4% from the measured density (root mean square) in 45 oxide glasses and dense films.", "g_per_cm3": 3.0}, "thermal_conductivity": {"method": "Calculated by the harmonic theory of Allen and Feldman, in r²SCAN+rVV10 without spin, by our plane-wave PAW DFT code. That relaxed the cell's atoms again at its volume, to 0.003 eV/Å, and found its force constants by perturbation theory, at 500 eV and Γ. They were interpolated to 4×4×4 wavevectors, with the long-ranged forces of the Born charges. A mode's diffusivity sums its couplings to the others by the heat flux, and we gave that sum's delta function a Gaussian's standard deviation of 1.8 meV, which is four spacings of the lower half of the modes. The modes have Bose–Einstein statistics, and the structure is frozen at every temperature. Anharmonicity, the long free paths of sound waves, any electrons' heat and a film's interfaces are left out.", "known_error": "It usually reads low, and it failed its check on films. For about 55 bulk oxide glasses at room temperature, it gave a median 0.8 of the measured value, and 0.65 to 1.1 for eight in ten. About a quarter of those were measured as diffusivities, which we multiplied by our own heat capacities. For 19 oxide and nitride films the median was 0.8 too, but that range was 0.5 to 1.6, and it predicted the changes between one laboratory's films no better than assuming none. In–Zn and In–Ga–Zn oxides read 0.45 to 0.75, and no oxide of Hf or Zr could be checked. Other temperatures are nearly unchecked, and the cold values can be much lower still, as Si₃N₄'s was at 100 K.", "cautions": ["Some of these results are doubtful; see the notes after them."], "at_300_k_w_per_m_k": 1.47, "along_x_y_and_z_at_300_k_w_per_m_k": [1.53, 1.38, 1.48], "by_temperature_w_per_m_k": {"100 K": 0.524, "150 K": 0.86, "200 K": 1.12, "250 K": 1.32, "300 K": 1.47, "400 K": 1.66, "500 K": 1.78, "600 K": 1.86}, "notes_on_the_results": {"cautions": ["In this cell, halving or doubling the Gaussian changes the value at 100 K by 18%."]}}, "dielectric_response": {"method": "Perturbation theory in r²SCAN+rVV10 by our DFT code, on a shifted 2×2×2 mesh, with the ions' part from the harmonic modes at Γ. One soft mode can dominate that part in a cell.", "known_error": "These weren't themselves checked against measurements. In 356 oxide cells both constants were a median 2% above those of a method in VASP, whose static constant erred by about 25% against measured oxides. That one was 1.6 to 1.8 times too high for five of nine films with much La or Zr, and only 0.4 to 0.6 of the four highest measured constants, those of Nb₂O₅, SrTa₂O₆, LaLuO₃ and a bismuth borate.", "electronic_dielectric_constant": 3.97, "static_dielectric_constant": 8.46, "mean_born_charges_e": {"Al": 2.9, "N": -2.42, "O": -2.12, "Si": 3.25}}, "run_times": ["r²SCAN+rVV10 relaxation, perturbation theory with a field and Allen–Feldman sums in our DFT code (101 atoms): 380 s on 16 vCPUs (AMD EPYC)."]}